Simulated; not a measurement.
{"formula": "AgFe2Br6Cl2", "space_group": "P-1", "property": "Bader charges", "method": {"name": "r²SCAN+U+rVV10 (U = 2.5 eV on Fe), with Bader's analysis of the density", "program": "our DFT code", "known_error": "In our tests on over 100 crystals, our DFT code's and VASP's mean charges of an element differed by 0.01 e in the median, and by about 0.3 e at most, in perchlorates, where our DFT code's match a calculation with all the electrons."}, "notes": ["Sites are numbered by element in the order of the structure's list, and are given only where an element's atoms differ by 0.05 e or more.", "A Bader charge is not an oxidation state: in a salt it's usually smaller, and in an alloy it also counts how the atoms share the space.", "Our own script averages the atoms' charges, and gives any maximum of the density on a bond between two like atoms of a non-metal or metalloid to those atoms.", "The remaining notes are on the crystal's structure and ground state.", "In our tests on five chlorides and bromides, the gap in r²SCAN with a U was up to 1.5 eV too narrow.", "r²SCAN+U+rVV10 can choose the wrong magnetic order, or give one to a crystal that really has none."], "caution": "The crystal's structure or ground state is in some doubt; see the notes after the results.", "values": {"mean_charges_e": {"Ag": 0.69, "Fe": 1.46, "Br": -0.43, "Cl": -0.51}, "charges_of_unlike_sites_e": {"Br1": -0.41, "Br2": -0.4, "Br3": -0.48}, "mean_basin_volumes_Å3": {"Ag": 17.9, "Fe": 12.3, "Br": 35.2, "Cl": 34.3}}, "structure": {"cell": {"a": 6.473, "b": 6.572, "c": 9.179, "alpha": 92.19, "beta": 92.48, "gamma": 117.09}, "sites": [["Ag", "1a", 0, 0, 0], ["Fe", "2i", 0.3404, 0.677, 0.7361], ["Br", "2i", 0.0054, 0.3246, 0.1776], ["Br", "2i", 0.3247, 0.9795, 0.1699], ["Br", "2i", 0.3428, 0.3451, 0.8146], ["Cl", "2i", 0.326, 0.6843, 0.5028]], "relaxed_in": "r²SCAN+U+rVV10 (U = 2.5 eV on Fe)", "starting_structure": "a calculated one from the Alexandria database"}, "ground_state": {"method": "r²SCAN+U+rVV10", "program": "our DFT code", "energy_above_hull_meV_per_atom": 85, "magnetic_order": "antiferromagnetic", "kind_of_order_is_decided_in_this_method": false}, "notes_on_the_results": {"notes": ["The basins leave out 7% of the cell, where the density is under 0.001 electrons per bohr³.", "The remaining notes are on the crystal's structure and ground state.", "The crystal's relaxation began in space group P-3 with 11 atoms in the primitive cell, and didn't keep that symmetry.", "Against the structure on which the magnetic orders were first compared, the lowest one's relaxation strains the crystal by up to 6.1% and shifts atoms by up to 0.15 Å."]}, "run_times": {"this_property": ["Our DFT code, r²SCAN+U+rVV10 single point with Bader charges (22 atoms, 144 k-points, spin-polarised): 4.0 min on 16 vCPUs (Intel Xeon)."]}}